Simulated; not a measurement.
{"formula": "NiPt5", "space_group": "P4/mmm", "property": "surface energy and work function", "of": {"face": "(1 0 3)", "termination": "NiPt5, with NiPt5 at 2.24 Å beneath it as cut"}, "method": {"name": "r²SCAN on a slab", "program": "dft", "known_error": "In our r²SCAN tests on four faces of Fe and Ni, work functions were 0.25 to 1.0 eV too low, and Fe's mean surface energy matched measurement; other magnets' are untested."}, "notes": ["The slab was started in the crystal's magnetic order, and no other was tried at the face.", "The surface stress is rough: in our test on one face of a metal, it went from 0.8 to 1.9 N/m with the mesh and the thickness.", "The moments are sizes, for each element's outermost atoms, however deep those lie. Each is within a sphere whose radius is about 0.4 of its atom's shortest bond, so a change in that bond at the face changes the value by that alone.", "The cut breaks 33.2 Pt–Pt (2.76 to 2.82 Å), 10.2 Ni–Pt (2.60 Å) and 2.6 Ni–Ni (2.76 Å) bonds per nm², for the two new faces together.", "The slab is bare and stoichiometric. A learned potential (PET-OMat) chose its cut and starting positions, from which r²SCAN relaxed it. A reconstruction may have been missed, and no other thickness was tried.", "The values leave out spin–orbit coupling.", "The remaining notes are on the crystal's structure and ground state.", "r²SCAN can give a metal moments that are too large, or that the real one lacks, and can choose the wrong order."], "caution": "The crystal's structure or ground state is in some doubt; see the notes after the results.", "values": {"surface_energy_J_per_m2": 1.72, "work_function_eV": 5.5, "tensile_surface_stress_averaged_over_directions_N_per_m": 4.2, "outer_atoms_move_out_from_slab_middle_A": {"Pt": {"least": -0.07, "greatest": 0.03}, "Ni": -0.01}, "moment_within_spheres_of_topmost_atoms_μB": {"Pt": 0.24, "Ni": 1.17}, "their_moment_within_spheres_in_the_crystal_μB": {"Pt": 0.36, "Ni": 1.09}}, "structure": {"cell": {"a": 2.756, "c": 11.534}, "sites": [["Ni", "1a", 0, 0, 0], ["Pt", "1d", 0.5, 0.5, 0.5], ["Pt", "2g", 0, 0, 0.326], ["Pt", "2h", 0.5, 0.5, 0.149]], "relaxed_in": "r²SCAN", "starting_structure": "a calculated one from the Alexandria database", "slab": {"atoms": 30, "thickness_A": 11.2, "surface_cell": {"a": 2.76, "b": 14.19, "gamma": 90.0}}}, "ground_state": {"method": "r²SCAN", "program": "dft", "energy_above_hull_meV_per_atom": 11, "magnetic_order": "ferromagnetic"}, "notes_on_the_results": {"notes": ["The remaining notes are on the crystal's structure and ground state.", "Another structure of this formula, one from Alexandria in space group Cmmm, lies 11 meV per atom below the crystal."]}, "run_times": {"this_property": ["The learned potential PET-OMat, first guess at the structure, which DFT may not use (6 atoms): 9 s on 4 vCPUs (AMD EPYC).", "The learned potential PET-OMat, screening and relaxations of candidate slabs, 3 runs (at most 96 atoms): from 35 s (1 face) to 3.9 min (14 faces) on 16 vCPUs (AMD EPYC), summing to 6.5 min.", "r²SCAN relaxation in a fixed cell, 6 runs (spin-polarised, cell with vacuum): from 14 s (6 atoms, 196 k-points, 4 steps) to 6.8 min (48 atoms, 28 k-points, 5 steps) on 16 vCPUs (AMD EPYC), summing to 15 min.", "r²SCAN single point, 8 runs (spin-polarised): from 20 s (6 atoms, 2,400 k-points) to 4.7 min (48 atoms, 60 k-points, cell with vacuum) on 16 vCPUs (AMD EPYC), summing to 15 min.", "r²SCAN single point, 2 runs (6 atoms, 400 k-points, spin-polarised, cell with vacuum): 49 s each on 4 vCPUs (AMD EPYC).", "Together these used 9.8 vCPU-hours.", "These runs were for 6 cuts of its faces together."]}}